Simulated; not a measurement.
{"material": "amorphous Ge₂₂Se₄₈Te₃₀", "family": "infrared chalcogenide glasses", "design": {"base": "Se", "second": "Te", "second_percent": 30, "third": "Ge", "third_percent": 22, "fourth": null, "fourth_percent": 0}, "nominal_atomic_percent": {"Ge": 22.0, "Se": 48.0, "Te": 30.0}, "method": "One cell of this glass, which learned potentials quenched from the melt and DFT then relaxed. One cell's values scatter about the glass's. The melts were cooled under a load, which was chosen to bring six trial glasses near their measured densities. So fast a quench leaves more disorder than a real glass has, and the composition may really crystallise or unmix. VASP then calculated the cells in r²SCAN+rVV10 at one k-point, without spin. A cell counts as relaxed if no force is over 0.15 eV/Å. A learned potential proposes how the ions follow a strain or a field, and directions in which it slides are pinned. That can leave one cell's modulus a fifth too high. The moduli are Voigt's averages, an upper bound. Neighbours are counted within 0.4 Å of the sum of their covalent radii but not across four-membered rings, and their means are over the atoms. The mean bond length averages each kind of bond's median. The formation energy is from the elements' crystals and molecules, whose runs had their own cutoff and k-meshes, with no correction. The electrons' responses are plain r²SCAN's. The spectrum is of independent electrons on a finer mesh, with the empty bands raised by HSE06's shift. Tauc's line is fitted where α is 100,000 to 400,000 per cm. The index is at 1550 nm, from that spectrum alone. The index leaves out the defects' absorption, below the Tauc gap or under 0.25 eV in r²SCAN. A nearly gapless cell's index can be a fifth from the others'.", "check_against_measurements": {"summary": "Against measurements on chalcogenide films and glasses, this method's mean error, and its root-mean-square error in a change, were: density 3% low and 4% (32 cases, and 1 with no value); Young's modulus 14% low and 20% (32 cases); index 7% high and 11% (18 cases); dielectric constant κ 4% high and 24% (8 cases, and 2 with no value); Tauc gap 22% low and 29% (27 cases). Over amorphous materials of all sorts, they were 1% high and 2% for 50 bond lengths, and 1% high and 13% for 53 coordination numbers. Between like materials the Tauc gap did no better than predicting no change. There were too few cases to judge dielectric constant κ. No formation energy or thermal conductivity was compared.", "properties": {"density": {"bar": "met", "least_change_taken_as_resolved": "10%"}, "Young's modulus": {"bar": "missed, with an error in a change of 20%, against a bar of 13% and 44% for predicting no change", "least_change_taken_as_resolved": "22%"}, "refractive index": {"bar": "missed, with an error in a change of 11%, against a bar of 3.5% and 22% for predicting no change", "least_change_taken_as_resolved": "13%"}, "mean bond length": {"bar": "missed, with an error in a change of 2.7% among films, against a bar of 2% and 22% for predicting no change", "least_change_taken_as_resolved": "4%"}, "mean coordination number": {"bar": "missed, with an error in a change of 13% (15% among films), against a bar of 10% and 69% for predicting no change", "least_change_taken_as_resolved": "17%"}}, "failed": {"Tauc gap, between like materials": "an error in a change of 29%, against a bar of 9% and 24% for predicting no change"}}, "atoms_in_the_cell": {"Ge": 22, "Se": 48, "Te": 30}, "density_g_per_cm3": 4.64, "youngs_modulus_gpa": 13.29, "mean_coordination": 2.48, "mean_bond_length_angstrom": 2.483, "formation_energy_ev_per_atom": -0.09, "bulk_modulus_gpa": 12.348, "shear_modulus_gpa": 5.032, "failures": [], "structure_from_the_learned_potential": {"cubic_cell_side_angstrom": 14.909, "positions_angstrom": {"Ge": [[3.175, 4.256, 3.497], [10.829, 14.544, 5.864], [3.995, 9.079, 5.378], [4.128, 11.962, 13.441], [12.45, 9.575, 1.916], [8.097, 13.367, 8.007], [1.472, 1.152, 8.011], [8.038, 13.365, 3.432], [7.022, 0.984, 1.9], [7.338, 12.293, 11.531], [11.788, 7.852, 4.816], [13.67, 0.379, 6.797], [3.774, 10.745, 1.986], [0.566, 7.404, 9.937], [7.018, 11.135, 6.179], [9.938, 4.989, 5.692], [2.475, 5.76, 12.962], [0.866, 12.328, 0.435], [12.498, 6.312, 7.959], [12.952, 9.703, 9.494], [3.327, 6.939, 1.457], [8.827, 5.064, 12.154]], "Se": [[5.17, 1.711, 0.737], [2.632, 13.559, 14.341], [0.336, 5.832, 13.874], [2.995, 3.387, 13.077], [1.633, 10.174, 1.204], [9.575, 7.326, 5.427], [13.55, 6.737, 5.9], [7.202, 11.187, 3.828], [1.559, 9.002, 8.387], [4.3, 4.802, 1.48], [10.989, 5.91, 12.72], [4.669, 8.698, 2.987], [12.353, 13.357, 7.28], [7.795, 13.747, 1.099], [14.338, 5.462, 9.198], [2.743, 3.113, 7.572], [7.332, 5.161, 14.07], [2.608, 6.41, 10.638], [6.733, 10.351, 10.3], [8.959, 0.458, 7.039], [5.397, 10.925, 0.298], [8.436, 6.81, 10.594], [3.717, 7.527, 14.073], [11.144, 4.283, 3.751], [13.652, 9.308, 14.824], [0.866, 4.703, 3.288], [14.176, 1.861, 8.57], [14.593, 14.499, 12.305], [11.27, 8.129, 8.852], [5.878, 12.977, 7.193], [10.992, 4.482, 7.778], [9.102, 2.137, 1.45], [8.376, 14.034, 10.249], [9.111, 11.337, 7.316], [3.273, 10.266, 11.979], [13.495, 10.776, 3.692], [11.717, 10.214, 5.121], [14.226, 8.818, 11.329], [10.379, 13.35, 3.871], [6.744, 0.304, 4.173], [5.534, 13.56, 12.409], [3.722, 12.533, 3.561], [12.383, 7.296, 2.592], [3.184, 1.918, 3.88], [6.062, 9.005, 6.601], [0.936, 14.762, 6.054], [12.24, 1.422, 5.225], [4.436, 5.576, 5.019]], "Te": [[7.24, 7.757, 14.384], [10.553, 9.891, 12.254], [10.669, 14.266, 12.889], [13.771, 11.681, 13.794], [7.2, 3.498, 8.175], [14.501, 10.384, 7.497], [12.528, 1.017, 11.701], [8.879, 2.66, 11.299], [8.839, 11.587, 13.547], [11.651, 11.754, 10.304], [13.655, 0.713, 0.796], [6.989, 2.1, 13.497], [0.932, 7.142, 2.49], [9.181, 4.615, 2.118], [7.657, 3.813, 5.468], [0.339, 13.161, 10.201], [4.94, 2.699, 11.64], [5.444, 5.662, 8.194], [2.661, 14.556, 9.736], [14.145, 3.55, 12.989], [9.957, 8.063, 14.812], [5.898, 6.757, 10.666], [2.699, 7.013, 6.314], [0.28, 14.003, 2.372], [11.183, 14.407, 0.73], [2.581, 11.285, 5.49], [4.353, 11.033, 9.828], [9.961, 10.249, 1.69], [11.915, 4.189, 14.394], [4.392, 1.841, 6.13]]}}, "structure_relaxed_by_dft": {"cubic_cell_side_angstrom": 14.886, "positions_angstrom": {"Ge": [[3.19, 4.26, 3.473], [10.734, 14.506, 5.78], [4.017, 9.028, 5.293], [4.183, 12.046, 13.42], [12.402, 9.677, 1.973], [8.108, 13.334, 8.02], [1.433, 1.055, 7.962], [7.926, 13.398, 3.359], [6.868, 1.066, 1.864], [7.404, 12.26, 11.545], [11.793, 7.827, 4.835], [13.581, 0.36, 6.706], [3.807, 10.739, 1.869], [0.637, 7.292, 9.977], [6.99, 11.124, 6.143], [9.93, 4.967, 5.701], [2.445, 5.732, 13.072], [0.93, 12.332, 0.44], [12.539, 6.208, 7.942], [12.972, 9.582, 9.557], [3.413, 6.958, 1.488], [8.774, 5.163, 12.09]], "Se": [[5.045, 1.783, 0.671], [2.788, 13.602, 14.541], [0.288, 5.802, 13.957], [2.976, 3.37, 13.178], [1.668, 10.118, 1.085], [9.572, 7.316, 5.461], [13.52, 6.578, 5.835], [7.099, 11.204, 3.781], [1.695, 8.943, 8.538], [4.388, 4.82, 1.477], [10.96, 5.984, 12.694], [4.774, 8.703, 2.897], [12.278, 13.297, 7.139], [7.709, 13.832, 1.04], [14.432, 5.369, 9.126], [2.74, 3.018, 7.638], [7.261, 5.222, 13.996], [2.636, 6.239, 10.719], [6.724, 10.302, 10.395], [8.904, 0.458, 7.015], [5.478, 10.869, 0.202], [8.368, 6.885, 10.488], [3.699, 7.572, 14.07], [11.056, 4.32, 3.686], [13.644, 9.436, 14.865], [0.899, 4.766, 3.257], [14.105, 1.775, 8.53], [14.547, 14.423, 12.108], [11.313, 8.005, 8.878], [5.876, 12.967, 7.195], [10.995, 4.4, 7.778], [8.943, 2.225, 1.434], [8.487, 13.986, 10.252], [9.08, 11.288, 7.301], [3.18, 10.488, 11.916], [13.369, 10.949, 3.749], [11.743, 10.174, 5.276], [14.217, 8.647, 11.391], [10.254, 13.26, 3.834], [6.632, 0.331, 4.142], [5.661, 13.611, 12.446], [3.739, 12.509, 3.485], [12.443, 7.371, 2.603], [3.071, 1.929, 3.894], [6.038, 8.997, 6.583], [0.875, 14.748, 5.949], [12.146, 1.424, 5.152], [4.49, 5.513, 5.015]], "Te": [[7.23, 7.823, 14.346], [10.653, 9.833, 12.411], [10.716, 14.186, 12.928], [13.776, 11.791, 13.769], [7.208, 3.52, 8.24], [14.532, 10.097, 7.52], [12.482, 1.03, 11.672], [8.922, 2.732, 11.308], [8.873, 11.571, 13.594], [11.684, 11.67, 10.292], [13.813, 0.665, 0.749], [6.962, 2.178, 13.379], [1.057, 7.237, 2.55], [9.108, 4.708, 2.06], [7.67, 3.743, 5.542], [0.112, 13.004, 9.988], [4.807, 2.65, 11.609], [5.319, 5.586, 8.218], [2.55, 14.259, 9.585], [14.088, 3.534, 12.991], [9.961, 8.052, 14.82], [5.838, 6.87, 10.613], [2.771, 6.961, 6.299], [0.324, 13.885, 2.435], [11.236, 14.603, 0.754], [2.545, 11.202, 5.313], [4.426, 11.208, 9.812], [9.846, 10.132, 1.863], [11.848, 4.225, 14.352], [4.347, 1.804, 6.102]]}}, "run_times": ["melt and quench on a learned NEP in LAMMPS, and an anneal on PET-MAD-S 1.6, 6 runs (100 atoms): 1,278 to 1,333 s each on 4 vCPUs (AMD EPYC).", "r²SCAN+rVV10 relaxation in VASP, 6 runs (100 atoms): 1,021 to 2,542 s each on 16 vCPUs (AMD EPYC, Intel Xeon).", "r²SCAN response to a field in VASP, 2 runs (100 atoms): 1,997 to 6,376 s each on 16 vCPUs (AMD EPYC, Intel Xeon).", "r²SCAN+rVV10 force constants in VASP, 2 runs (100 atoms): 557 to 619 s each on 16 vCPUs (AMD EPYC, Intel Xeon).", "r²SCAN+rVV10 elastic constants in VASP, 6 runs (100 atoms): 900 to 2,164 s each on 16 vCPUs (AMD EPYC, Intel Xeon).", "HSE06 levels in VASP, 4 runs (100 atoms): 183 to 394 s each on 16 vCPUs (AMD EPYC).", "r²SCAN optical spectrum in VASP, 4 runs (100 atoms): 568 to 942 s each on 16 vCPUs (AMD EPYC).", "r²SCAN response to a field in VASP, with no result, 2 runs: 109 to 147 s each on 16 vCPUs (AMD EPYC)."]}